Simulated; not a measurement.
{"material": "Er₂Pt on SiGe(110)", "family": "metallic compounds on silicon and germanium", "design": {"semiconductor": "SiGe", "face": "(110)", "contact": "Er2Pt"}, "name": "Er₂Pt on SiGe(110)", "semiconductor": "SiGe", "semiconductor_face": "(110)", "contact": "Er2Pt", "contact_structure": "relaxed from COD 1524412", "contact_space_group": "Pnma", "spin": "none, so any magnetic order is left out", "terminating_element": null, "segregated_element": null, "method": "Periodic cells of alternating semiconductor and contact, each with two interfaces and its own orientation of the contact, which takes the strain. The learned potential PET-MAD chose each cell's endings and arrangement. Our DFT code then relaxed all but the semiconductor's middle in r²SCAN (PAW, 480 eV). A barrier joins r²SCAN's Fermi level to the bulk's HSE06 band edges through the electrostatic potential in that middle, with spin–orbit coupling in the valence edge. It and the interface energy are means of the cell's two interfaces. The interface energy is against the bulk semiconductor and the strained contact, whose strain energy is the learned potential's, at the chemical potentials given, which are in the middle of any range that is left free, and against the pure element for any added atoms. That with no reservoir has each cell at the potentials that favour it least, of those that the two crystals allow. A relaxation has settled once its forces are under 0.12 eV/Å and the next step promises under 0.03 eV, or once they are under 0.35 eV/Å and two steps have gained under 0.03 eV.", "check_against_measurements": {"summary": "This method failed its comparison with measurements on such contacts. Against published barriers of 12 compound contacts on Si and Ge, half of them sputtered nitrides and most with one reading, it was 0.30 eV off (root mean square). The difference between two contacts was 0.36 eV off, which is worse than the 0.26 eV of predicting none, and had the right sign in only 7 of 18 pairs that differ by 0.2 eV or more. Three of the nitrides, including the worst miss, had an amorphous layer at the interface, which the calculation lacks, but it fails without them too. SiGe and interface energies are unchecked. So these values are this method's, and aren't known to be a real contact's.", "properties": {}}, "known_limit": "Where our DFT code holds a lanthanide's 4f shell in the core, it uses pslibrary's PAW files with an added f projector. That projector was set by agreement with VASP, so a repeat in VASP isn't wholly independent.", "notes": ["the 4f electrons of Er are held in the core, as for a trivalent atom", "every interface is clean and at 0 K; the search lets the outer 3 to 4 Å of each crystal mix, which for a reactive metal can take up most or all of the contact, as that may be only 11 Å thick", "the search is short and can miss the lowest arrangement, and the barriers have no image lowering or band bending", "the k-mesh is shifted to leave out the zone's centre, so states at a band's very edge aren't sampled; a negative barrier means that the Fermi level lies in the band, and its size is rough", "VASP supplied the band edges' small steps from the k-mesh to the true extrema, and the spin–orbit shift", "the learned potential was given Y in place of Er", "SiGe is an ordered crystal, which stands for the alloy with equal parts"], "caution": "Some of these results are doubtful; see the notes after them.", "electron_barrier_eV": 0.67, "hole_barrier_eV": 0.37, "hse06_band_gap_eV": 1.03, "interface_energy_J_per_m2": -0.29, "interface_energy_with_no_reservoir_J_per_m2": 0.02, "values_are": "means over the cells", "cells_without_a_result": 0, "barrier_standard_error_eV": 0.1, "barrier_standard_error_is": "from the 0.14 eV by which such a contact's cells usually scatter", "chemical_potentials_against_the_elements_eV": {"Si": 0.01, "Ge": 0.01, "Er": -0.81, "Pt": -1.64}, "cells": [{"contact_face": "(011)", "contact_strains_percent": [-2.6, -3.4], "area_angstrom2": 65.2, "formula": "Er29Ge39Pt12Si39", "electron_barrier_eV": 0.74, "hole_barrier_eV": 0.29, "interface_energy_J_per_m2": -0.39, "rough_electron_barriers_at_the_semiconductors_upper_and_lower_faces_from_the_field_in_its_middle_eV": [0.8, 0.69], "k_mesh": [4, 4, 1], "largest_force_eV_per_angstrom": 0.045, "relaxation_settled": true, "thickest_mixed_layer_angstrom": 3.8, "contact_atoms": 41, "contact_atoms_over_3.6_angstrom_from_the_semiconductors": 16, "structure_from_the_learned_potential": {"lattice_angstrom": [[3.921, 5.545, 0.0], [-7.841, 5.545, 0.0], [0.773, -1.961, 40.642]], "species": ["Pt", "Pt", "Er", "Er", "Pt", "Er", "Er", "Pt", "Si", "Ge", "Si", "Er", "Er", "Ge", "Er", "Si", "Er", "Ge", "Ge", "Si", "Si", "Si", "Ge", "Si", "Si", "Ge", "Si", "Ge", "Ge", "Si", "Si", "Si", "Ge", "Ge", "Ge", "Si", "Si", "Si", "Ge", "Ge", "Ge", "Si", "Si", "Si", "Ge", "Ge", "Ge", "Si", "Si", "Si", "Ge", "Ge", "Ge", "Si", "Si", "Si", "Ge", "Ge", "Ge", "Si", "Si", "Si", "Ge", "Ge", "Ge", "Si", "Si", "Si", "Ge", "Ge", "Ge", "Ge", "Si", "Si", "Ge", "Ge", "Si", "Ge", "Si", "Si", "Ge", "Si", "Ge", "Er", "Ge", "Er", "Si", "Er", "Si", "Ge", "Er", "Si", "Ge", "Er", "Ge", "Er", "Er", "Pt", "Pt", "Er", "Er", "Pt", "Pt", "Er", "Er", "Er", "Er", "Pt", "Pt", "Er", "Er", "Er", "Er", "Pt", "Pt", "Er", "Er", "Er", "Er"], "cartesian_positions_angstrom": [[-2.338, 7.58, -16.346], [1.509, 4.85, -16.34], [-4.734, 4.674, -15.96], [-0.077, 2.49, -15.978], [-2.609, 3.092, -14.797], [-4.134, 9.569, -14.584], [-0.947, 5.458, -14.491], [-5.65, 7.013, -14.522], [1.88, 6.29, -14.305], [-1.456, 8.225, -14.028], [-5.587, 4.988, -13.12], [0.039, 1.557, -12.483], [-3.532, 6.809, -12.275], [-1.109, 4.387, -11.832], [1.711, 4.494, -11.801], [-3.299, 9.69, -11.687], [-3.788, 3.062, -11.66], [-5.831, 7.165, -10.006], [1.946, 6.851, -9.973], [-7.685, 5.543, -9.807], [-3.907, 5.556, -9.812], [-0.188, 5.484, -9.789], [-1.948, 7.11, -9.806], [-1.975, 2.68, -7.935], [-5.868, 8.344, -7.911], [-3.892, 4.174, -7.84], [-1.949, 8.359, -7.808], [-0.034, 4.112, -7.835], [-3.901, 9.738, -7.806], [-3.901, 5.554, -5.879], [-7.837, 5.581, -5.866], [-0.018, 5.518, -5.888], [-1.95, 6.94, -5.874], [-5.859, 6.956, -5.917], [1.938, 6.921, -5.898], [-1.96, 8.317, -3.921], [-5.881, 8.317, -3.921], [-1.96, 2.772, -3.921], [-3.921, 4.158, -3.921], [-3.921, 9.703, -3.921], [0.0, 4.158, -3.921], [-3.921, 5.545, -1.96], [0.0, 0.0, -1.96], [0.0, 5.545, -1.96], [-1.96, 6.931, -1.96], [-5.881, 6.931, -1.96], [1.96, 6.931, -1.96], [-1.96, 8.317, 0.0], [-5.881, 8.317, 0.0], [-1.96, 2.772, 0.0], [-3.921, 4.158, 0.0], [-3.921, 9.703, 0.0], [0.0, 4.158, 0.0], [-3.921, 5.545, 1.96], [-7.841, 5.545, 1.96], [0.0, 5.545, 1.96], [-1.96, 6.931, 1.96], [-5.881, 6.931, 1.96], [1.96, 6.931, 1.96], [-1.96, 8.317, 3.921], [1.96, 2.772, 3.921], [-1.96, 2.772, 3.921], [-3.921, 4.158, 3.921], [-3.921, 9.703, 3.921], [0.0, 4.158, 3.921], [-3.936, 5.527, 5.936], [-7.854, 5.562, 5.84], [0.019, 5.536, 5.896], [-1.954, 6.9, 5.876], [-5.896, 6.94, 5.922], [1.96, 6.945, 5.865], [-3.921, 9.683, 7.74], [-1.931, 2.816, 7.8], [-1.987, 8.296, 7.818], [-3.935, 4.126, 7.925], [0.014, 4.218, 7.91], [-5.888, 8.287, 7.951], [-1.859, 1.364, 9.659], [-3.878, 10.921, 9.765], [-0.147, 5.794, 9.793], [-2.115, 7.129, 9.887], [-3.926, 5.498, 9.955], [-5.894, 6.919, 10.041], [1.59, 4.158, 11.076], [-1.18, 2.529, 11.73], [-2.659, 9.221, 11.929], [-4.081, 4.82, 12.231], [-1.431, 5.764, 12.558], [-3.468, 2.546, 12.651], [-0.522, 0.343, 12.897], [-5.595, 7.075, 13.303], [1.36, 4.789, 13.913], [-2.869, 7.795, 14.458], [-0.923, 2.84, 14.729], [0.384, 6.862, 14.922], [-4.176, 4.159, 15.118], [-3.89, 10.391, 15.516], [-1.831, 5.797, 15.784], [1.761, 2.946, 15.7], [-4.16, 6.921, 17.076], [0.646, 4.979, 17.116], [-2.114, 1.891, 17.206], [-5.897, 4.709, 17.526], [0.554, 1.804, 18.154], [-1.117, 7.679, 18.081], [-2.319, 4.35, 18.522], [-4.455, 9.686, 19.127], [-3.606, 7.263, 20.084], [0.206, 4.323, 19.967], [-5.241, 4.987, 20.158], [1.719, 6.817, 20.115], [-6.148, 7.973, 21.499], [-1.351, 6.256, 21.441], [-3.779, 3.105, 21.716], [-7.808, 5.741, 21.612], [-1.208, 3.152, 22.802], [-3.048, 8.847, 22.623], [-4.151, 5.672, 23.276], [1.449, 5.379, 23.43]]}, "structure_relaxed_in_r2scan": {"lattice_angstrom": [[3.921, 5.545, 0.0], [-7.841, 5.545, 0.0], [0.769, -1.959, 40.288]], "species": ["Pt", "Pt", "Er", "Er", "Pt", "Er", "Er", "Pt", "Si", "Ge", "Si", "Er", "Er", "Ge", "Er", "Si", "Er", "Ge", "Ge", "Si", "Si", "Si", "Ge", "Si", "Si", "Ge", "Si", "Ge", "Ge", "Si", "Si", "Si", "Ge", "Ge", "Ge", "Si", "Si", "Si", "Ge", "Ge", "Ge", "Si", "Si", "Si", "Ge", "Ge", "Ge", "Si", "Si", "Si", "Ge", "Ge", "Ge", "Si", "Si", "Si", "Ge", "Ge", "Ge", "Si", "Si", "Si", "Ge", "Ge", "Ge", "Si", "Si", "Si", "Ge", "Ge", "Ge", "Ge", "Si", "Si", "Ge", "Ge", "Si", "Ge", "Si", "Si", "Ge", "Si", "Ge", "Er", "Ge", "Er", "Si", "Er", "Si", "Ge", "Er", "Si", "Ge", "Er", "Ge", "Er", "Er", "Pt", "Pt", "Er", "Er", "Pt", "Pt", "Er", "Er", "Er", "Er", "Pt", "Pt", "Er", "Er", "Er", "Er", "Pt", "Pt", "Er", "Er", "Er", "Er"], "cartesian_positions_angstrom": [[-2.279, 7.612, -16.253], [1.55, 4.819, -16.223], [-4.744, 4.65, -15.864], [-0.036, 2.523, -15.873], [-2.546, 3.155, -14.763], [-4.127, 9.541, -14.51], [-0.937, 5.494, -14.424], [-5.65, 7.028, -14.417], [1.897, 6.311, -14.21], [-1.426, 8.233, -13.918], [-5.58, 5.009, -13.065], [0.03, 1.554, -12.415], [-3.532, 6.87, -12.24], [-1.077, 4.341, -11.819], [1.725, 4.488, -11.792], [-3.293, 9.693, -11.656], [-3.79, 3.084, -11.575], [-5.826, 7.18, -10.003], [1.926, 6.835, -9.982], [-7.704, 5.555, -9.791], [-3.913, 5.562, -9.821], [-0.193, 5.45, -9.785], [-1.941, 7.096, -9.797], [-1.989, 2.674, -7.926], [-5.871, 8.336, -7.894], [-3.902, 4.174, -7.841], [-1.957, 8.358, -7.803], [-0.037, 4.089, -7.834], [-3.908, 9.737, -7.801], [-3.899, 5.553, -5.873], [-7.84, 5.577, -5.863], [-0.026, 5.509, -5.888], [-1.95, 6.943, -5.87], [-5.861, 6.948, -5.91], [1.928, 6.914, -5.898], [-1.96, 8.317, -3.921], [-5.881, 8.317, -3.921], [-1.96, 2.772, -3.921], [-3.921, 4.158, -3.921], [-3.921, 9.703, -3.921], [0.0, 4.158, -3.921], [-3.921, 5.545, -1.96], [0.0, 0.0, -1.96], [0.0, 5.545, -1.96], [-1.96, 6.931, -1.96], [-5.881, 6.931, -1.96], [1.96, 6.931, -1.96], [-1.96, 8.317, 0.0], [-5.881, 8.317, 0.0], [-1.96, 2.772, 0.0], [-3.921, 4.158, 0.0], [-3.921, 9.703, 0.0], [0.0, 4.158, 0.0], [-3.921, 5.545, 1.96], [-7.841, 5.545, 1.96], [0.0, 5.545, 1.96], [-1.96, 6.931, 1.96], [-5.881, 6.931, 1.96], [1.96, 6.931, 1.96], [-1.96, 8.317, 3.921], [1.96, 2.772, 3.921], [-1.96, 2.772, 3.921], [-3.921, 4.158, 3.921], [-3.921, 9.703, 3.921], [0.0, 4.158, 3.921], [-3.929, 5.521, 5.939], [-7.853, 5.553, 5.84], [0.024, 5.534, 5.895], [-1.95, 6.899, 5.881], [-5.892, 6.937, 5.928], [1.964, 6.948, 5.87], [-3.916, 9.679, 7.736], [-1.927, 2.804, 7.817], [-1.985, 8.287, 7.824], [-3.936, 4.127, 7.941], [0.015, 4.22, 7.919], [-5.883, 8.288, 7.957], [-1.856, 1.335, 9.672], [-3.865, 10.888, 9.77], [-0.145, 5.767, 9.821], [-2.108, 7.132, 9.921], [-3.938, 5.517, 9.965], [-5.91, 6.937, 10.084], [1.647, 4.188, 11.086], [-1.235, 2.528, 11.736], [-2.675, 9.22, 11.938], [-4.088, 4.801, 12.268], [-1.399, 5.745, 12.553], [-3.525, 2.525, 12.648], [-0.494, 0.37, 12.916], [-5.596, 7.017, 13.329], [1.395, 4.784, 13.863], [-2.894, 7.788, 14.446], [-0.87, 2.85, 14.676], [0.378, 6.839, 14.841], [-4.077, 4.146, 15.189], [-3.94, 10.41, 15.47], [-1.85, 5.83, 15.817], [1.771, 2.96, 15.7], [-4.183, 6.908, 17.077], [0.644, 5.03, 17.073], [-2.158, 1.939, 17.128], [-5.906, 4.742, 17.422], [0.485, 1.826, 18.057], [-1.156, 7.729, 18.042], [-2.307, 4.36, 18.502], [-4.446, 9.684, 19.035], [-3.62, 7.261, 19.982], [0.222, 4.348, 19.835], [-5.271, 5.047, 20.02], [1.708, 6.817, 19.99], [-6.171, 7.95, 21.357], [-1.282, 6.328, 21.313], [-3.779, 3.154, 21.502], [-7.792, 5.741, 21.441], [-1.235, 3.214, 22.597], [-3.086, 8.862, 22.437], [-4.104, 5.679, 23.084], [1.53, 5.368, 23.25]]}}, {"contact_face": "(001)", "contact_strains_percent": [1.9, -3.4], "area_angstrom2": 65.2, "formula": "Er25Ge39Pt12Si36", "electron_barrier_eV": 0.59, "hole_barrier_eV": 0.44, "interface_energy_J_per_m2": -0.18, "k_mesh": [4, 4, 1], "largest_force_eV_per_angstrom": 0.036, "relaxation_settled": true, "thickest_mixed_layer_angstrom": 3.4, "contact_atoms": 37, "contact_atoms_over_3.6_angstrom_from_the_semiconductors": 12, "structure_from_the_learned_potential": {"lattice_angstrom": [[3.921, 5.545, 0.0], [-7.841, 5.545, 0.0], [2.328, -3.307, 38.366]], "species": ["Er", "Er", "Pt", "Pt", "Er", "Er", "Ge", "Pt", "Pt", "Er", "Er", "Er", "Ge", "Si", "Ge", "Er", "Si", "Ge", "Si", "Si", "Ge", "Ge", "Si", "Ge", "Si", "Ge", "Ge", "Si", "Si", "Si", "Si", "Ge", "Ge", "Ge", "Si", "Si", "Si", "Ge", "Ge", "Ge", "Si", "Si", "Si", "Ge", "Ge", "Ge", "Si", "Si", "Si", "Ge", "Ge", "Ge", "Si", "Si", "Si", "Ge", "Ge", "Ge", "Si", "Si", "Si", "Ge", "Ge", "Ge", "Si", "Si", "Si", "Ge", "Ge", "Ge", "Ge", "Si", "Si", "Si", "Ge", "Ge", "Ge", "Ge", "Si", "Ge", "Si", "Si", "Er", "Er", "Ge", "Er", "Er", "Si", "Si", "Pt", "Ge", "Ge", "Er", "Pt", "Er", "Er", "Er", "Pt", "Pt", "Er", "Er", "Er", "Pt", "Pt", "Er", "Er", "Er", "Er", "Pt", "Pt", "Er", "Er"], "cartesian_positions_angstrom": [[0.797, 3.295, -15.687], [-3.149, 6.053, -15.755], [-0.161, 6.013, -15.158], [-4.197, 8.753, -15.273], [-6.546, 5.442, -14.869], [-2.534, 2.75, -14.73], [-1.675, 7.963, -14.078], [-4.198, 4.752, -13.648], [-0.002, 1.936, -13.475], [2.086, 5.351, -13.017], [-1.618, 5.402, -12.474], [-4.513, 7.5, -12.569], [-3.116, 10.169, -11.986], [-1.664, 2.589, -11.762], [0.739, 3.277, -11.413], [-4.485, 3.191, -11.385], [0.085, 5.355, -9.911], [-2.009, 6.836, -9.853], [-4.017, 5.61, -9.95], [-3.838, 11.051, -9.862], [1.989, 6.835, -9.744], [-5.993, 7.115, -9.731], [-1.937, 8.256, -7.896], [-3.943, 4.179, -7.929], [-1.968, 2.778, -7.849], [-3.877, 9.683, -7.878], [-0.003, 4.152, -7.818], [1.973, 2.825, -7.747], [-3.922, 5.523, -5.912], [-7.825, 5.532, -5.906], [-0.009, 5.554, -5.88], [-1.964, 6.926, -5.886], [-5.869, 6.918, -5.856], [1.964, 6.93, -5.886], [-1.96, 8.317, -3.921], [-5.881, 8.317, -3.921], [-1.96, 2.772, -3.921], [-3.921, 4.158, -3.921], [-3.921, 9.703, -3.921], [0.0, 4.158, -3.921], [-3.921, 5.545, -1.96], [0.0, 0.0, -1.96], [0.0, 5.545, -1.96], [-1.96, 6.931, -1.96], [-5.881, 6.931, -1.96], [1.96, 6.931, -1.96], [-1.96, 8.317, 0.0], [-5.881, 8.317, 0.0], [-1.96, 2.772, 0.0], [-3.921, 4.158, 0.0], [-3.921, 9.703, 0.0], [0.0, 4.158, 0.0], [-3.921, 5.545, 1.96], [-7.841, 5.545, 1.96], [0.0, 5.545, 1.96], [-1.96, 6.931, 1.96], [-5.881, 6.931, 1.96], [1.96, 6.931, 1.96], [-1.96, 8.317, 3.921], [1.96, 2.772, 3.921], [-1.96, 2.772, 3.921], [-3.921, 4.158, 3.921], [-3.921, 9.703, 3.921], [0.0, 4.158, 3.921], [-3.917, 5.55, 5.864], [-7.854, 5.531, 5.913], [-0.003, 5.527, 5.915], [-1.96, 6.936, 5.872], [-5.882, 6.91, 5.857], [1.954, 6.928, 5.899], [-3.903, 4.178, 7.812], [-1.949, 8.345, 7.82], [-5.894, 8.289, 7.814], [-1.967, 2.769, 7.871], [0.01, 4.159, 7.91], [-3.953, 9.717, 7.914], [-1.854, 6.842, 9.684], [-5.997, 6.85, 9.689], [-3.918, 5.421, 9.865], [-2.084, 1.611, 9.955], [3.761, 5.611, 9.942], [0.068, 5.404, 10.005], [-4.083, 8.452, 10.929], [-2.042, 4.118, 11.867], [-1.394, 8.218, 11.796], [-5.802, 5.626, 12.25], [2.121, 5.733, 12.488], [0.232, 2.4, 12.958], [-3.223, 6.846, 13.172], [-5.455, 8.107, 13.873], [-3.36, 9.386, 14.053], [-1.723, 2.542, 14.411], [-0.658, 7.68, 14.487], [-2.116, 5.216, 14.619], [-7.302, 6.306, 15.581], [0.473, 4.272, 15.573], [-3.847, 7.08, 16.072], [-1.944, 9.369, 16.393], [1.711, 6.621, 16.447], [-2.83, 3.932, 16.937], [-0.833, 6.849, 18.011], [-4.857, 9.662, 18.085], [-3.726, 6.95, 19.009], [0.125, 4.154, 18.829], [-5.478, 4.709, 18.989], [-1.319, 1.795, 19.002], [-2.264, 4.878, 20.369], [-6.139, 7.682, 20.462], [0.058, 8.143, 20.493], [-3.9, 10.9, 20.647], [-2.857, 8.214, 21.444], [1.059, 5.441, 21.315]]}, "structure_relaxed_in_r2scan": {"lattice_angstrom": [[3.921, 5.545, 0.0], [-7.841, 5.545, 0.0], [2.293, -3.399, 37.989]], "species": ["Er", "Er", "Pt", "Pt", "Er", "Er", "Ge", "Pt", "Pt", "Er", "Er", "Er", "Ge", "Si", "Ge", "Er", "Si", "Ge", "Si", "Si", "Ge", "Ge", "Si", "Ge", "Si", "Ge", "Ge", "Si", "Si", "Si", "Si", "Ge", "Ge", "Ge", "Si", "Si", "Si", "Ge", "Ge", "Ge", "Si", "Si", "Si", "Ge", "Ge", "Ge", "Si", "Si", "Si", "Ge", "Ge", "Ge", "Si", "Si", "Si", "Ge", "Ge", "Ge", "Si", "Si", "Si", "Ge", "Ge", "Ge", "Si", "Si", "Si", "Ge", "Ge", "Ge", "Ge", "Si", "Si", "Si", "Ge", "Ge", "Ge", "Ge", "Si", "Ge", "Si", "Si", "Er", "Er", "Ge", "Er", "Er", "Si", "Si", "Pt", "Ge", "Ge", "Er", "Pt", "Er", "Er", "Er", "Pt", "Pt", "Er", "Er", "Er", "Pt", "Pt", "Er", "Er", "Er", "Er", "Pt", "Pt", "Er", "Er"], "cartesian_positions_angstrom": [[0.789, 3.33, -15.55], [-3.171, 6.099, -15.695], [-0.134, 6.0, -15.009], [-4.206, 8.8, -15.217], [-6.579, 5.46, -14.739], [-2.564, 2.758, -14.617], [-1.707, 7.987, -14.02], [-4.195, 4.825, -13.61], [-0.07, 1.929, -13.422], [2.059, 5.377, -12.95], [-1.661, 5.453, -12.415], [-4.525, 7.53, -12.571], [-3.18, 10.082, -11.943], [-1.654, 2.652, -11.682], [0.793, 3.253, -11.368], [-4.474, 3.168, -11.433], [0.058, 5.356, -9.932], [-2.027, 6.873, -9.872], [-3.999, 5.562, -9.946], [-3.854, 11.051, -9.844], [1.962, 6.832, -9.735], [-5.983, 7.073, -9.733], [-1.943, 8.267, -7.875], [-3.951, 4.185, -7.896], [-1.981, 2.767, -7.84], [-3.89, 9.684, -7.867], [-0.003, 4.142, -7.843], [1.973, 2.807, -7.759], [-3.923, 5.534, -5.892], [-7.829, 5.536, -5.898], [-0.009, 5.543, -5.889], [-1.96, 6.921, -5.885], [-5.874, 6.923, -5.856], [1.958, 6.928, -5.879], [-1.96, 8.317, -3.921], [-5.881, 8.317, -3.921], [-1.96, 2.772, -3.921], [-3.921, 4.158, -3.921], [-3.921, 9.703, -3.921], [0.0, 4.158, -3.921], [-3.921, 5.545, -1.96], [0.0, 0.0, -1.96], [0.0, 5.545, -1.96], [-1.96, 6.931, -1.96], [-5.881, 6.931, -1.96], [1.96, 6.931, -1.96], [-1.96, 8.317, 0.0], [-5.881, 8.317, 0.0], [-1.96, 2.772, 0.0], [-3.921, 4.158, 0.0], [-3.921, 9.703, 0.0], [0.0, 4.158, 0.0], [-3.921, 5.545, 1.96], [-7.841, 5.545, 1.96], [0.0, 5.545, 1.96], [-1.96, 6.931, 1.96], [-5.881, 6.931, 1.96], [1.96, 6.931, 1.96], [-1.96, 8.317, 3.921], [1.96, 2.772, 3.921], [-1.96, 2.772, 3.921], [-3.921, 4.158, 3.921], [-3.921, 9.703, 3.921], [0.0, 4.158, 3.921], [-3.916, 5.553, 5.877], [-7.858, 5.539, 5.906], [-0.003, 5.529, 5.92], [-1.958, 6.944, 5.877], [-5.882, 6.916, 5.866], [1.949, 6.936, 5.903], [-3.899, 4.204, 7.849], [-1.947, 8.359, 7.827], [-5.909, 8.302, 7.814], [-1.972, 2.771, 7.877], [-0.005, 4.173, 7.931], [-3.959, 9.734, 7.927], [-1.852, 6.873, 9.703], [-6.015, 6.908, 9.74], [-3.921, 5.474, 9.904], [-2.088, 1.612, 9.986], [3.762, 5.621, 9.956], [0.047, 5.414, 10.037], [-4.049, 8.454, 10.886], [-2.093, 4.107, 11.825], [-1.398, 8.261, 11.802], [-5.756, 5.663, 12.262], [2.195, 5.726, 12.51], [0.263, 2.299, 13.005], [-3.237, 6.897, 13.102], [-5.455, 8.228, 13.861], [-3.308, 9.42, 14.006], [-1.721, 2.586, 14.334], [-0.639, 7.636, 14.457], [-2.114, 5.255, 14.55], [-7.268, 6.277, 15.6], [0.446, 4.289, 15.577], [-3.791, 7.118, 15.974], [-1.872, 9.372, 16.304], [1.721, 6.621, 16.331], [-2.883, 3.96, 16.825], [-0.831, 6.838, 17.904], [-4.864, 9.678, 18.059], [-3.759, 6.902, 18.843], [0.112, 4.114, 18.708], [-5.46, 4.642, 18.889], [-1.351, 1.826, 18.825], [-2.319, 4.85, 20.14], [-6.146, 7.633, 20.243], [0.1, 8.108, 20.328], [-3.888, 10.938, 20.489], [-2.897, 8.147, 21.218], [1.048, 5.411, 21.062]]}}], "notes_on_the_results": {"notes": ["in all of its cells the two crystals have mixed, so the interface isn't abrupt: the barrier there is that of the mixed layer found, and not of the contact's own crystal and face, and the interface energy includes the heat of that reaction, as far as this thin cell and short search let it go", "the search could add or remove atoms at the chemical potentials given, as if from a reservoir, and the interface energy includes what that gained; had the two crystals been their only source, with pure elements left over, the same cells would give 0.02 J/m², or less if those elements reacted in turn"]}, "run_times": ["structure search with the learned potential PET-MAD, 2 runs (112 to 119 atoms): 405 to 649 s each on 16 vCPUs (AMD EPYC).", "r²SCAN relaxation in our DFT code, 2 runs (112 to 119 atoms): 151 to 163 s each on 16 vCPUs (AMD EPYC).", "r²SCAN single point in our DFT code (119 atoms): 833 s on 16 vCPUs (AMD EPYC).", "r²SCAN single point in our DFT code (112 atoms): 120 s on 16 vCPUs (AMD EPYC)."]}